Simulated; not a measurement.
{"formula": "Ba2Gd(BO3)2Cl", "space_group": "P2_1/m", "property": "orbital make-up of the electronic states", "method": {"name": "r²SCAN, with Löwdin's projections of the states", "program": "our DFT code", "known_error": "In our tests on 61 crystals, our DFT code and VASP agreed within 0.05 eV on a centre and 1 point on a share nine times in ten, but another choice of orbitals often changes a share by 10 to 60% of itself, and typically moves a centre by 0.1 eV, or by 0.3 for an early metal's d and 0.7 for a metal's p."}, "notes": ["Our DFT code projects the states on free atoms' orbitals, made orthogonal by Löwdin's method, and our own script averages over energy, so counts and shares are approximate.", "A shell's centre is the mean energy of the middle 80% of its filled states, over all its element's atoms, and its marks are the means around their 10% and 90% points. Its count includes its share of the bonds, so a formally empty shell has one too.", "What a shell has below the lowest energy that is counted, as in the 2s bands of N, O and F, is left out, so its count can be short.", "r²SCAN puts Gd's filled 4f states about 3 eV too high, and its empty ones too low.", "Energies are from the valence-band top, and states are counted down to −12 eV, or −17 for Ba 5p. A shell may have gaps between its marks, so its centre is a mean and needn't be a level. Weight in a distant band can pull a mark far out, and the centre too.", "The shares of the highest filled and the lowest empty state are means over any states that are degenerate with them. Those within 0.3 eV can differ, since a flatter band nearby can outweigh that state.", "The rest of the states lies in shells that aren't named, such as most elements' outer s, or in no orbital, as between the atoms. At the lowest empty state it is so large that the named shells are a poor description. Most metals' empty p shells aren't projected on, so their neighbours' counts and shares take in part of that weight.", "The empty d shell of Ba is projected on for the shares, and not for the counts.", "The d shells of Ba and Gd are wide enough to take in part of the neighbours' states, so their weight in the filled states can be too high.", "These states are calculated without spin–orbit coupling, which would split Ba 5p and Gd 4f.", "The remaining notes are on the crystal's structure and ground state.", "The gap in r²SCAN is typically 20 to 30% too narrow, by our tests.", "r²SCAN can choose the wrong magnetic order, or give one to a crystal that really has none."], "structure": {"cell": {"a": 6.478, "b": 5.336, "c": 11.384, "beta": 95.91}, "sites": [["Ba", "2e", 0.0939, 0.25, 0.2084], ["Ba", "2e", 0.3413, 0.25, 0.5735], ["Gd", "2e", 0.3461, 0.25, 0.9114], ["B", "2e", 0.6249, 0.25, 0.2778], ["B", "2e", 0.7894, 0.25, 0.9246], ["O", "2e", 0.4748, 0.25, 0.3545], ["O", "2e", 0.9902, 0.25, 0.9023], ["O", "4f", 0.2893, 0.5292, 0.7584], ["O", "4f", 0.3227, 0.5306, 0.0673], ["Cl", "2e", 0.8497, 0.25, 0.5848]], "relaxed_in": "r²SCAN", "starting_structure": "a calculated one from the Materials Project"}, "values": {"filled_shells": {"Ba 5p": {"electrons_per_atom": 5.9, "centre_eV": -10.85, "lower_mark_eV": -11.1, "upper_mark_eV": -10.1}, "Gd 5d": {"electrons_per_atom": 1.2, "centre_eV": -3.21, "lower_mark_eV": -5.6, "upper_mark_eV": -1.1}, "Gd 4f": {"electrons_per_atom": 7.1, "centre_eV": -2.17, "lower_mark_eV": -2.4, "upper_mark_eV": -1.5}, "B 2p": {"electrons_per_atom": 1.1, "centre_eV": -4.02, "lower_mark_eV": -4.9, "upper_mark_eV": -3.1}, "O 2p": {"electrons_per_atom": 5.0, "centre_eV": -2.37, "lower_mark_eV": -5.1, "upper_mark_eV": -0.6}, "Cl 3p": {"electrons_per_atom": 5.8, "centre_eV": -2.1, "lower_mark_eV": -2.6, "upper_mark_eV": -1.4}}, "shares_within_0.3_eV_of_the_valence_band_top_percent": {"O 2p": 91, "Ba 5d": 3, "Cl 3p": 2, "Gd 4f": 1, "Gd 5d": 1, "the rest": 2}, "shares_within_0.3_eV_of_the_conduction_band_bottom_percent": {"Gd 4f": 84, "Ba 5d": 9, "Gd 5d": 2, "O 2p": 1, "B 2p": 1, "the rest": 3}, "shares_of_the_highest_filled_state_percent": {"O 2p": 96, "Ba 5d": 1, "Gd 4f": 1, "the rest": 1}, "shares_of_the_lowest_empty_state_percent": {"Ba 5d": 27, "Gd 4f": 20, "Gd 5d": 5, "B 2p": 2, "O 2p": 1, "the rest": 45}}, "ground_state": {"method": "r²SCAN", "program": "our DFT code", "energy_above_hull_meV_per_atom": 0, "magnetic_order": "antiferromagnetic"}, "notes_on_the_results": {"notes": ["The highest energy at which Ba 5p holds most of the states is −10.58 eV, and the next band begins 4.50 eV above that."]}, "run_times": {"this_property": ["Our DFT code, r²SCAN single point with density of states, 2 runs (24 atoms, 60 k-points, 495-point k-mesh for the density of states, spin-polarised): 3.9 to 4.2 min each on 16 vCPUs (AMD EPYC).", "Of these, the runs added for the analysis of the shells (methods run: r²SCAN) used 63 vCPU-minutes.", "Of these, the runs added for the analysis of the band edges (methods run: r²SCAN) used 67 vCPU-minutes.", "A calculation may also rest on runs that weren't added for it."]}}